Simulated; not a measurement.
{"formula": "CoTiWO6", "space_group": "P-31c", "property": "surface energy and band edges", "of": {"face": "(1 0 -1 2)", "termination": "2 O, with 2 O at 0.35 Å and TiW at 0.67 Å beneath it as cut"}, "method": {"name": "r²SCAN+U (U = 2.3 eV on Co, 1.4 eV on Ti and 3 eV on W) on a slab", "program": "dft", "known_error": "Magnets with a gap are untested, and on ten faces of other crystals ionisation energies were on average 0.8 eV too low in r²SCAN and 0.4 eV off in HSE06, and up to 1.7 and 1.1 too low. No slab in those tests had a U."}, "notes": ["The slab was started in the crystal's magnetic order, and no other was tried at the face.", "The band edges are the crystal's own, and leave out the face's states in the gap.", "The moments are sizes, for each element's outermost atoms, however deep those lie. Each is within a sphere whose radius is about 0.4 of its atom's shortest bond, so a change in that bond at the face changes the value by that alone.", "The cut breaks 6.3 Co–O (2.14 Å), 3.2 Ti–O (1.96 Å) and 3.2 W–O (1.92 Å) bonds per nm², for the two new faces together.", "In the slab's middle, the orbitals that have a U started from the crystal's own filling. Near its faces they went on from a thinner slab's, which had started from that too. The free atoms were slightly shaken. The outer ions' other fillings weren't searched, and one may lie lower.", "The slab is bare and stoichiometric. A learned potential (PET-OMat) chose its cut and starting positions, from which r²SCAN+U relaxed it, with its middle held. A reconstruction may have been missed.", "The values leave out spin–orbit coupling.", "The remaining notes are on the crystal's structure and ground state.", "In our tests on oxides, the gap in r²SCAN with a U missed measured ones by 0.5 eV on average, and was about as often too wide as too narrow.", "r²SCAN+U can choose the wrong magnetic order, or give one to a crystal that really has none."], "structure": {"cell": {"a": 5.055, "c": 8.893}, "sites": [["Co", "2b", 0, 0, 0], ["Ti", "2c", "1/3", "2/3", 0.25], ["W", "2d", "2/3", "1/3", 0.25], ["O", "12i", 0.0061, 0.3565, 0.6333]], "relaxed_in": "r²SCAN+U (U = 2.3 eV on Co, 1.4 eV on Ti and 3 eV on W)", "starting_structure": "a calculated one from the Alexandria database", "slab": {"atoms": 108, "thickness_A": 18.7, "surface_cell": {"a": 5.05, "b": 12.48, "gamma": 90.0}}}, "values": {"surface_energy_J_per_m2": 0.67, "ionisation_energy_eV": 7.15, "electron_affinity_eV": 4.29, "gap_at_face_eV": 2.64, "filled_surface_states_above_valence_top_eV": 0.23, "tensile_surface_stress_averaged_over_directions_N_per_m": 0.6, "outer_atoms_move_out_from_slab_middle_A": {"O": 0.01}, "moment_within_spheres_of_topmost_atoms_μB": {"Co": 2.58}, "their_moment_within_spheres_in_the_crystal_μB": {"Co": 2.65}}, "ground_state": {"method": "r²SCAN+U", "program": "dft", "energy_above_hull_meV_per_atom": 79, "magnetic_order": "antiferromagnetic"}, "notes_on_the_results": {"notes": ["Shaken and relaxed in DFT, the crystal itself gains a little by distorting, which may have lowered this surface energy by up to 0.04 J/m².", "A calculation of the band edges in HSE06 failed."]}, "run_times": {"this_property": ["The learned potential PET-OMat, first guess at the structure, which DFT may not use (18 atoms): 12 s on 4 vCPUs (AMD EPYC).", "The learned potential PET-OMat, screening and relaxations of candidate slabs, 5 runs: from 13 s (at most 96 atoms) to 7.0 min (at most 200 atoms, 1 face) on 16 vCPUs, summing to 19 min.", "r²SCAN+U relaxation in a fixed cell, 9 runs (spin-polarised): from 39 s (18 atoms, 64 k-points, 8 steps) to 17 min (180 atoms, 4 k-points, cell with vacuum, 8 steps) on 16 vCPUs (Intel Xeon), summing to 62 min.", "r²SCAN+U single point, 10 runs (spin-polarised): from 25 s (36 atoms, 36 k-points) to 8.7 min (180 atoms, 6 k-points, cell with vacuum) on 16 vCPUs (Intel Xeon), summing to 35 min.", "r²SCAN+U single point, 2 runs (18 atoms, spin-polarised): 35 s (64 k-points) and 42 s (90 k-points) on 4 vCPUs (Intel Xeon).", "r²SCAN+U single point with band energies, 3 runs (spin-polarised, cell with vacuum): from 8.3 min (108 atoms, 12 k-points, bands at 29 k-points) to 23 min (180 atoms, 6 k-points, bands at 17 k-points) on 16 vCPUs (Intel Xeon), summing to 40 min.", "r²SCAN+U single point with band energies (18 atoms, 48 k-points, bands at 1 k-point, spin-polarised): 10 s on 4 vCPUs (Intel Xeon).", "HSE06 single point (18 atoms, 48 k-points, spin-polarised): 34 s on 16 vCPUs (Intel Xeon).", "HSE06 single point, unfinished, 2 runs (72 atoms, spin-polarised, cell with vacuum): 10 h (6 k-points) and 10 h (3 k-points) on 16 vCPUs (Intel Xeon).", "HSE06 single point, out of memory (126 atoms, 2 k-points, spin-polarised, cell with vacuum): 24 s on 16 vCPUs (Intel Xeon).", "Together these used 362 vCPU-hours.", "These runs were for 3 cuts of its faces together."]}}